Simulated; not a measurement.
{"formula": "K2CeI2Cl4", "space_group": "C2/m", "property": "effective masses", "method": {"name": "r²SCAN+rVV10 without spin–orbit coupling or phonons, as the bare bands' conductivity masses, averaged over each edge's carriers at 300 K", "program": "The DFT code and BoltzTraP2 26.3.1"}, "notes": ["A carrier's mass is the harmonic mean over directions.", "The distance to the next band is the least at one k-point, among the states within 0.1 eV of the edge.", "A density-of-states mass gives the effective density of states at 300 K, and can lie under the conductivity mass where a band isn't parabolic.", "Spin–orbit coupling on its heavy atoms can change the masses markedly.", "Values are capped at 50 mₑ. A heavier mass is only rough, and the interpolation's noise can make it far too light.", "Coordinates of k are in the reciprocal axes of the conventional cell.", "The remaining notes are on the crystal's structure and ground state.", "The gap of a halide in r²SCAN+rVV10 is typically 25 to 35% too narrow, by our tests.", "With spin–orbit coupling a gap in r²SCAN+rVV10 is usually too narrow, so it needn't be nearer the real one than the gap without."], "caution": "Some of these results are doubtful; see the notes after them.", "values": {"electron_mass_mₑ": "over 50", "electron_masses_by_direction_mₑ": {"at 20° from the normal to the ab plane": "over 50", "along b": "over 50", "at 20° from a": "over 50"}, "electron_density_of_states_mass_mₑ": 39, "effective_density_of_conduction_states_at_300_K_per_cm3": 6.1e+21, "conduction_bottom_at": "Γ", "distance_to_the_next_conduction_band_eV": 0.17, "hole_mass_mₑ": 7.7, "hole_masses_by_direction_mₑ": {"along b": 5.4, "at 12° from the normal to the ab plane": 6.5, "at 12° from a": 20}, "hole_density_of_states_mass_mₑ": 11, "effective_density_of_valence_states_at_300_K_per_cm3": 9e+20, "valence_top_at": "Γ", "distance_to_the_next_valence_band_eV": 0.01}, "structure": {"cell": {"a": 13.233, "b": 7.354, "c": 7.836, "beta": 125.05}, "sites": [["K", "4i", 0.2444, 0, 0.7949], ["Ce", "2a", 0, 0, 0], ["I", "4i", 0.2671, 0, 0.3669], ["Cl", "8j", 0.0559, 0.248, 0.8262]], "relaxed_in": "r²SCAN+rVV10", "starting_structure": "a calculated one, made by putting other elements into a structure from the Materials Project or the Crystallography Open Database and relaxing it with the learned potential PET-OMat"}, "ground_state": {"method": "r²SCAN+rVV10", "program": "dft", "energy_above_hull_meV_per_atom": 93, "magnetic_order": "none"}, "notes_on_the_results": {"notes": ["Electrons, whose edge lies at Γ: 18000 mₑ at 20° from the normal to the ab plane, 26000 along b and over 100000 at 20° from a, with a harmonic mean of 30000. Their density-of-states mass, with all bands and valleys, is 38.8 mₑ. At the edge's own wavevector, the next band lies 0.20 eV higher. Among the states within 0.1 eV of the edge, that vertical distance falls to about 0.17 eV.", "HSE06 puts the conduction bottom at zone-boundary point k = (0, 0, 0.5), so the electrons' masses may differ from these.", "With spin–orbit coupling the conduction bottom is at the zone-boundary point k = (1, 0, 0), so the electrons' masses may differ from these.", "With spin–orbit coupling the valence top is at a point near k = (0.17, 0, −0.25), so the holes' masses may differ from these.", "The conduction band may be cerium's 4f, which r²SCAN misplaces."], "on_the_method": {"known_error": "We have no test on bands as narrow as its electrons' and holes', whose masses depend strongly on the functional, and whose real carriers often hop as small polarons."}}, "run_times": {"this_property": ["r²SCAN+rVV10 single point with band energies, 5 runs (9 atoms, 3×3×3 k-mesh): from 7 s (bands at 56 k-points) to 23 s (bands at 320 k-points) on 16 vCPUs (AMD EPYC), summing to 64 s.", "BoltzTraP2, band interpolation and Boltzmann transport (9 atoms, 12 bands, 407 irreducible k-points): 8 s on 4 vCPUs (AMD EPYC).", "Together these used 18 vCPU-minutes."]}}